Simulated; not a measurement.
{"formula": "LaAg", "space_group": "Pm-3m", "property": "the elastic constants, and the bulk, shear and Young's moduli", "method": {"name": "small strains, starting from the crystal as relaxed in optB88-vdW", "program": "VASP 6.6.1", "run_in": "optB88-vdW", "as_run": ["VASP strained the relaxed crystal, in optB88-vdW."], "in_general": "The cell is strained slightly along each independent direction, its atoms are relaxed, and the elastic constants are read from the stresses, in the ground state's own method and magnetic order. The moduli are Hill's means for a dense polycrystal at 0 K. They say how a perfect crystal gives at first, and nothing of when it yields or breaks. Our DFT code, VASP or ABINIT gives the forces and stresses, and our own scripts fit the constants to them. Outside our DFT code they also relax the atoms, and they correct VASP's stress for its cutoff."}, "notes": ["VASP strained the relaxed crystal, in optB88-vdW."], "values": {"bulk_modulus_in_GPa": 55, "shear_modulus_in_GPa": 16, "Young's_modulus_in_GPa": 43}, "structure": {"cell": {"a": 3.808}, "sites": [["La", "1a", 0, 0, 0], ["Ag", "1b", 0.5, 0.5, 0.5]], "relaxed_in": "optB88-vdW", "starting_structure": "a calculated one from the Materials Project"}, "notes_on_the_results": {"notes": ["Elastic constants in GPa (atoms relaxed under strains of about 2%): C₁₁ = 67.1, C₁₂ = 49.1, C₄₄ = 22.5.", "A polycrystal, by Hill's mean: bulk modulus 55.1 GPa, shear modulus 15.6 GPa, Young's modulus 42.7 GPa, Poisson's ratio 0.37."]}, "run_times": {"this_calculation": ["The learned potential PET-OMat, finite-difference Hessian to precondition DFT's relaxation, 2 runs (2 atoms): 1 s each on 4 vCPUs (Intel Xeon).", "VASP, optB88-vdW relaxation in a fixed cell for the elastic constants, 2 runs (2 atoms, 22×22×22 k-mesh, 1 step): 4.8 to 7.0 min each on 16 vCPUs (AMD EPYC).", "Together these used 3.2 vCPU-hours."]}}